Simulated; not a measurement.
{"formula": "La2MgNi4Sn3", "space_group": "P-4m2", "property": "electric field gradients and quadrupole couplings", "method": {"name": "r²SCAN", "program": "our DFT code", "known_error": "In our tests on 74 crystals, 83 quadrupole couplings of various elements lay typically 10% from the measured ones, and within 25% four times in five, though small ones can be far off."}, "notes": ["The gradients are for atoms at rest. Vzz is the tensor's principal value of largest size. A coupling is the size of eQVzz/h, for the isotope's tabulated quadrupole moment Q (Stone, IAEA, INDC(NDS)-0833, 2021). A site's number counts its element's sites in the structure's order.", "Spin–orbit coupling is left out, which can move the gradients at and beside Sn. In our tests it moved some heavy elements' by next to nothing, and Bi's in Bi₂Se₃ by over half."], "caution": "Some of these results are doubtful; see the notes after them.", "values": {"sites": {"La": {"Vzz_1e21_V_per_m2": 3.84, "asymmetry": 0.92, "Vzz_axis": "along c", "isotope": "139La", "quadrupole_coupling_size_MHz": 19.1, "highest_NQR_line_MHz": 3.73}, "Mg": {"Vzz_1e21_V_per_m2": 1.14, "asymmetry": 0.0, "isotope": "25Mg", "quadrupole_coupling_size_MHz": 5.5, "highest_NQR_line_MHz": 1.65}, "Ni1": {"Vzz_1e21_V_per_m2": 0.1, "asymmetry": 0.0, "isotope": "61Ni", "quadrupole_coupling_size_MHz": 0.391, "highest_NQR_line_MHz": 0.196}, "Ni2": {"Vzz_1e21_V_per_m2": 0.57, "asymmetry": 0.0, "isotope": "61Ni", "quadrupole_coupling_size_MHz": 2.22, "highest_NQR_line_MHz": 1.11}, "Ni3": {"Vzz_1e21_V_per_m2": 3.68, "asymmetry": 0.78, "isotope": "61Ni", "quadrupole_coupling_size_MHz": 14.4, "highest_NQR_line_MHz": 7.9}, "Sn1": {"Vzz_1e21_V_per_m2": null}, "Sn2": {"Vzz_1e21_V_per_m2": -0.77, "asymmetry": 0.65}}}, "structure": {"cell": {"a": 4.446, "c": 10.187}, "sites": [["La", "2g", 0, 0.5, 0.2622], ["Mg", "1a", 0, 0, 0], ["Ni", "1c", 0.5, 0.5, 0.5], ["Ni", "1d", 0, 0, 0.5], ["Ni", "2g", 0, 0.5, 0.8711], ["Sn", "1b", 0.5, 0.5, 0], ["Sn", "2g", 0, 0.5, 0.6245]], "relaxed_in": "r²SCAN", "starting_structure": "a calculated one from the Alexandria database"}, "ground_state": {"method": "r²SCAN", "program": "our DFT code", "energy_above_hull_meV_per_atom": 25, "magnetic_order": "none"}, "notes_on_the_results": {"notes": ["In 10²¹ V/m², Vzz comes out as +0.18 (asymmetry 0.00) at Sn1. That isn't given as a value, since it changes much with the k-points.", "The gradient at Ni1, Ni2 and Ni3 is less sure than the known error says. In our repeats of gradients over 0.3 × 10²¹ V/m² that passed our other checks, our DFT code's and VASP's sizes differed by over a quarter at 17 of 48 sites of Ni and 12 of 44 of Ir, against 4% of all others.", "At Mg, Ni1, Ni2, Ni3 and Sn2, a coarser mesh of k-points may change the gradient by up to a quarter, or by 0.04 × 10²¹ V/m² where it is small.", "Where the asymmetry is near 1, Vzz's sign and axis say little."]}, "run_times": {"this_property": ["Our DFT code, r²SCAN single point with electric field gradients, 2 runs (10 atoms): 29 s (968 k-points) and 40 s (1,960 k-points) on 16 vCPUs (AMD EPYC)."]}}